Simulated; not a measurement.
{"formula": "Y2OTe2", "space_group": "Ibam", "property": "electric field gradients and quadrupole couplings", "method": {"name": "r²SCAN+rVV10", "program": "dft", "known_error": "In our tests on 74 crystals, 83 quadrupole couplings of various elements lay typically 10% from the measured ones, and within 25% four times in five, though small ones can be far off."}, "notes": ["The gradients are for atoms at rest. Vzz is the tensor's principal value of largest size. A coupling is the size of eQVzz/h, for the isotope's tabulated quadrupole moment Q (Stone, IAEA, INDC(NDS)-0833, 2021).", "Spin–orbit coupling is left out, which can move the gradients at and beside Te. In our tests it moved some heavy elements' by next to nothing, and Bi's in Bi₂Se₃ by over half.", "The remaining notes are on the crystal's structure and ground state.", "With spin–orbit coupling a gap in r²SCAN+rVV10 is usually too narrow, so it needn't be nearer the real one than the gap without."], "caution": "The crystal's structure or ground state is in some doubt; see the notes after the results.", "values": {"sites": {"Y": {"Vzz_1e21_V_per_m2": 9.25, "asymmetry": 0.4}, "O": {"Vzz_1e21_V_per_m2": 0.3, "asymmetry": 0.46, "Vzz_axis": "along c", "isotope": "17O", "quadrupole_coupling_size_MHz": 0.184, "highest_NQR_line_MHz": 0.053}, "Te": {"Vzz_1e21_V_per_m2": 3.57, "asymmetry": 0.01}}}, "structure": {"cell": {"a": 7.088, "b": 11.799, "c": 5.929}, "sites": [["Y", "8j", 0.1898, 0.0936, 0], ["O", "4a", 0, 0, 0.25], ["Te", "8j", 0.146, 0.354, 0]], "relaxed_in": "r²SCAN+rVV10", "starting_structure": "a calculated one from the Alexandria database"}, "ground_state": {"method": "r²SCAN+rVV10", "program": "dft", "energy_above_hull_meV_per_atom": 102, "magnetic_order": "none"}, "notes_on_the_results": {"notes": ["By Löwdin's projections, O's p orbital along the axis of Vzz holds 1.66 electrons, and the two across it 1.67 each on average. These counts move charge from anions to cations, so they compare only between sites with like neighbours, and to about 0.03 electron. In our tests an imbalance of under 0.2 electron followed the gradient poorly.", "The remaining notes are on the crystal's structure and ground state.", "In r²SCAN+rVV10, a gap as narrow as this crystal's is often half the real one, or less."]}, "run_times": {"this_property": ["r²SCAN+rVV10 single point with electric field gradients (10 atoms, 160 k-points): 19 s on 4 vCPUs (AMD EPYC).", "r²SCAN+rVV10 single point (10 atoms, 160 k-points): 21 s on 4 vCPUs (AMD EPYC).", "Together these used 2.7 vCPU-minutes."]}}